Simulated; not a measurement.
{"formula": "AgGaSe2", "space_group": "I-42d", "property": "dielectric response", "method": {"name": "r²SCAN perturbation theory for the field, and r²SCAN+rVV10 finite displacements for the vibrations, at 0 K", "program": "dft"}, "notes": ["In our tests on crystals that have gaps under 1.5 eV and no Pb or Bi, the electronic permittivity was up to 40% off.", "The indices and the reflectance, at normal incidence, hold well below the gap and above the vibrations, and the polarisability is by Clausius and Mossotti's relation. A single permittivity is a mean over directions, and the single index and the reflectance follow from the mean electronic permittivity. The principal indices are listed lowest first, and the birefringence is their spread.", "Tensors have x along a and y in the plane of a and b, and a Born tensor is that of the atom at its site's listed position, with a row for each direction of the field.", "The listed frequencies are harmonic, at Γ and transverse, with each degenerate set given once. Stability away from Γ wasn't calculated.", "The static permittivity is for a cell that keeps its shape, so it leaves out any part from a piezoelectric strain.", "The remaining notes are on the crystal's structure and ground state.", "r²SCAN+rVV10 puts Cu's and Ag's filled d levels too high, so such a compound's gap is typically 0.6 to 1.1 eV too narrow, and can close."], "caution": "Some of these results are doubtful; see the notes after them.", "values": {"static_permittivity": 10.4, "electronic_permittivity": 7.75, "ionic_permittivity": 2.69, "refractive_index": 2.78, "principal_refractive_indices": [2.763, 2.793, 2.793], "birefringence": 0.03, "reflectance_below_the_gap": 0.222, "electronic_polarisability_Å3_per_formula_unit": 16.2, "static_permittivity_tensor": [[10.5, 0, 0], [0, 10.5, 0], [0, 0, 10.4]], "electronic_permittivity_tensor": [[7.8, 0, 0], [0, 7.8, 0], [0, 0, 7.64]], "born_charges_e": [{"site": "Ag", "mean": 1.17, "tensor": [[1.26, -0.09, 0], [0.09, 1.26, 0], [0, 0, 1.0]]}, {"site": "Ga", "mean": 2.71, "tensor": [[2.66, -0.33, 0], [0.33, 2.66, 0], [0, 0, 2.81]]}, {"site": "Se", "mean": -1.94, "tensor": [[-1.71, 0, 0], [0, -2.2, 0.78], [0, 0.69, -1.9]]}], "infrared_active_frequencies_cm-1": [19, 54, 81, 133, 151, 160, 242, 243, 246], "permittivity_that_each_adds": [0.12, 0.0, 0.07, 0.28, 0.45, 0.2, 1.04, 0.47, 0.06], "other_optical_frequencies_cm-1": [55, 156, 156, 176, 207, 238], "highest_polar_longitudinal_frequency_cm-1": 268}, "measured": ["The measured highest infrared-active phonon that isn't an LO mode is 252 cm⁻¹, by infrared spectroscopy (Camassel et al., Physical Review B, 1990).", "The measured refractive index is 2.684, for light of 1,045 nm polarised along c (quoted by Sun et al., Molecules, 2023).", "The measured refractive index is 2.704, for light of 1,045 nm polarised in the basal plane (quoted by Sun et al., Molecules, 2023).", "A measured frequency includes anharmonicity, which a harmonic one leaves out, and a mode that the measurement doesn't see can lie higher.", "An index that is measured with visible or near-infrared light lies above its long-wavelength limit, and the more so the nearer the light is to the gap.", "Measured: electronic permittivity 6.8 (chalcopyrite).", "Measured: electronic permittivity 6.8 (298 K).", "Measured: highest zone-centre phonon 252.1 cm⁻¹ (polarised infrared spectroscopy).", "Measured: highest zone-centre phonon 254.8 cm⁻¹ (Raman scattering).", "Measured: refractive index 2.57 (chalcopyrite).", "Measured: refractive index 2.8 (chalcopyrite).", "Measured: size of the birefringence 0.033 (at 10600 nm).", "Measured: size of the birefringence 0.033 (single crystal, negative uniaxial).", "Measured: static permittivity 12 (single crystal, along c, unclamped)."], "structure": {"cell": {"a": 5.989, "c": 10.916}, "sites": [["Ag", "4a", 0, 0, 0], ["Ga", "4b", 0, 0, 0.5], ["Se", "8d", 0.2813, 0.25, 0.125]], "relaxed_in": "r²SCAN+rVV10", "starting_structure": "a calculated one from the Open Quantum Materials Database"}, "ground_state": {"method": "r²SCAN+rVV10", "program": "dft", "energy_above_hull_meV_per_atom": 0, "magnetic_order": "none"}, "notes_on_the_results": {"notes": ["The least direct gap is only 0.84 eV in r²SCAN, whose gaps are usually too narrow, so the electronic permittivity and the figures that follow from it may be too large. In our tests r²SCAN's ε∞ was 7% above measurement in GaAs, but 29% in Cu₂O, whose band edge has d states.", "Of the 2.69 that the ions add to the mean permittivity, 1.04 comes from the vibration at 242 cm⁻¹ (kinetic energy 63% Ga and 37% Se), 0.47 from that at 243 cm⁻¹ (60% Se and 40% Ga) and 0.45 from that at 151 cm⁻¹ (71% Se and 19% Ag). The lowest vibration that adds 0.1 or more is at 19 cm⁻¹ (64% Ag and 31% Se), and adds 0.12. The polar vibrations' mean frequency, weighted by what each adds and taken over inverse squares, is 81 cm⁻¹.", "The lowest optical vibration's kinetic energy is 64% Ag and 31% Se, and the highest one's 54% Se and 46% Ga.", "The lowest frequency is too near zero to tell whether the crystal would distort, since for such a vibration a real one under 20 cm⁻¹ can't be told from an imaginary one.", "The remaining notes are on the crystal's structure and ground state.", "The crystal's relaxation began in space group Cc with 8 atoms in the primitive cell, and ended within 0.03 Å of the higher symmetry of space group I-42d.", "An estimate puts this formula's other structure higher. It rests on a stored DFT result in the DFT code's r²SCAN+rVV10."], "on_the_method": {"known_error": "In our tests against measurements, in r²SCAN, electronic permittivities over 5, in transition metals' compounds, were typically 16% too high (12 crystals), and static ones under 20 in those compounds were 13% off (10, mostly measured at room temperature)."}}, "run_times": {"this_property": ["r²SCAN+rVV10 finite-difference Γ-point phonons with their ground state (8 atoms, 120 k-points): 4.5 min on 16 vCPUs (Intel Xeon).", "r²SCAN DFPT permittivity and Born charges with their ground state (8 atoms, 120 k-points, further k-points of its own for the field's response): 81 s on 16 vCPUs (AMD EPYC).", "Together these used 94 vCPU-minutes."]}}